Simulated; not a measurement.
{"formula": "CuGa5S8", "space_group": "P-42m", "property": "phonon spectrum", "method": {"name": "harmonic phonons by finite displacements in r²SCAN", "program": "The DFT code for the forces and phonopy 4.13 for the interpolation, with our own scripts for the force constants and sums", "known_error": "In our tests of r²SCAN on insulators without moments, the highest optical frequency at Γ, without any longitudinal shift, was typically 1.3% from the measured one (91 crystals) and the entropy at 298 K 1.2% (62), with nine in ten within about 6 and 4%, but one soft polar mode was 30% too low."}, "notes": ["The force constants are from frozen waves at 6 distinct wavevectors, on a superlattice that is at least 10 Å across.", "The LO–TO splitting is from Born charges and ε∞ found by perturbation theory with r²SCAN.", "The optical frequencies at Γ are without the shift of the longitudinal modes.", "The sums over the modes are given whether or not the crystal survives to each temperature, and leave out anharmonicity and thermal expansion.", "An instability between the calculated wavevectors could be missed, as could a weak one to a uniform strain.", "The Debye temperature is that of a Debye spectrum with the same mean frequency, and can lie far from the usual one, which rests on the sound waves.", "The dispersion's lines are in the reciprocal axes of the conventional cell, and run from Γ up to the wave that doubles the primitive cell. A point with * is interpolated, which is least sure for the lowest branches, and can make a real mode imaginary. At ζ = 0 the longitudinal modes have their shift for that direction.", "The remaining notes are on the crystal's structure and ground state.", "r²SCAN puts Cu's and Ag's filled d levels too high, so such a compound's gap is typically 0.6 to 1.1 eV too narrow, and can close."], "caution": "The crystal's structure or ground state is in some doubt; see the notes after the results.", "values": {"has_imaginary_modes": false, "highest_frequency_cm-1": 405, "optical_frequencies_at_gamma_cm-1": [73, 73, 81, 81, 102, 103, 109, 109, 112, 114, 144, 144, 148, 148, 165, 216, 216, 227, 230, 274, 274, 279, 285, 297, 297, 303, 334, 341, 341, 342, 342, 347, 351, 357, 370, 370, 372, 387, 392], "highest_longitudinal_frequency_at_gamma_cm-1": 398, "frequencies_at_zone_boundary_cm-1": {"Z": [43, 43, 51, 51, 62, 70, 86, 86, 109, 109, 109, 109, 118, 144, 144, 148, 148, 171, 216, 216, 225, 234, 274, 274, 284, 284, 297, 297, 304, 334, 340, 341, 341, 342, 342, 362, 370, 370, 373, 386, 388, 395], "M": [64, 64, 64, 74, 75, 75, 77, 82, 88, 102, 113, 113, 115, 115, 150, 154, 160, 187, 204, 204, 253, 262, 272, 272, 276, 279, 285, 289, 327, 327, 338, 338, 343, 349, 351, 354, 354, 358, 359, 365, 398, 398], "R": [65, 66, 79, 88, 93, 95, 104, 104, 112, 122, 122, 126, 129, 133, 134, 142, 148, 165, 217, 221, 223, 237, 266, 267, 268, 272, 297, 308, 318, 326, 328, 335, 338, 343, 343, 358, 359, 361, 383, 383, 400, 400], "A": [68, 68, 68, 73, 76, 78, 78, 81, 90, 106, 108, 108, 118, 118, 146, 152, 158, 193, 204, 204, 254, 258, 272, 272, 276, 282, 283, 289, 322, 322, 343, 346, 346, 349, 351, 352, 352, 358, 359, 365, 398, 398], "X": [74, 75, 76, 79, 86, 87, 102, 109, 110, 122, 124, 126, 129, 131, 140, 145, 146, 166, 218, 220, 225, 237, 266, 267, 269, 272, 297, 305, 319, 328, 329, 335, 337, 338, 347, 358, 359, 361, 381, 384, 400, 401]}, "dispersion_cm-1": {"(ζ, 0, 0)": {"ζ = 0": [0, 0, 0, 73, 73, 81, 83, 102, 103, 109, 111, 112, 114, 144, 145, 148, 149, 165, 216, 222, 227, 230, 274, 275, 279, 285, 297, 303, 310, 334, 341, 341, 342, 347, 351, 355, 357, 370, 372, 387, 392, 398], "ζ = 1/4*": [46, 54, 68, 77, 82, 87, 99, 101, 104, 108, 112, 117, 126, 133, 145, 148, 148, 166, 216, 222, 226, 233, 270, 271, 276, 278, 297, 304, 314, 330, 334, 338, 341, 345, 346, 357, 358, 375, 376, 378, 393, 402], "ζ = 1/2": [74, 75, 76, 79, 86, 87, 102, 109, 110, 122, 124, 126, 129, 131, 140, 145, 146, 166, 218, 220, 225, 237, 266, 267, 269, 272, 297, 305, 319, 328, 329, 335, 337, 338, 347, 358, 359, 361, 381, 384, 400, 401]}, "(ζ, ζ, 0)": {"ζ = 0": [0, 0, 0, 73, 73, 81, 83, 102, 103, 109, 111, 112, 114, 144, 145, 148, 149, 165, 216, 222, 227, 230, 274, 275, 279, 285, 297, 303, 310, 334, 341, 341, 342, 347, 351, 355, 357, 370, 372, 387, 392, 398], "ζ = 1/4*": [48, 68, 76, 77, 80, 86, 94, 96, 107, 115, 115, 120, 121, 132, 134, 140, 158, 177, 208, 215, 233, 246, 265, 271, 276, 280, 288, 300, 322, 324, 337, 338, 344, 345, 350, 352, 359, 367, 367, 378, 394, 405], "ζ = 1/2": [64, 64, 64, 74, 75, 75, 77, 82, 88, 102, 113, 113, 115, 115, 150, 154, 160, 187, 204, 204, 253, 262, 272, 272, 276, 279, 285, 289, 327, 327, 338, 338, 343, 349, 351, 354, 354, 358, 359, 365, 398, 398]}, "(0, 0, ζ)": {"ζ = 0": [0, 0, 0, 73, 73, 81, 81, 102, 104, 109, 109, 112, 114, 144, 144, 148, 148, 170, 216, 216, 227, 230, 274, 274, 283, 285, 297, 297, 303, 334, 341, 341, 342, 342, 347, 354, 370, 370, 372, 387, 392, 392], "ζ = 1/4*": [24, 24, 34, 65, 65, 84, 84, 91, 104, 109, 109, 113, 116, 144, 144, 148, 148, 171, 216, 216, 226, 232, 274, 274, 283, 285, 297, 297, 303, 334, 341, 341, 342, 342, 343, 359, 370, 370, 372, 387, 389, 394], "ζ = 1/2": [43, 43, 51, 51, 62, 70, 86, 86, 109, 109, 109, 109, 118, 144, 144, 148, 148, 171, 216, 216, 225, 234, 274, 274, 284, 284, 297, 297, 304, 334, 340, 341, 341, 342, 342, 362, 370, 370, 373, 386, 388, 395]}}, "density_of_states": {"bin_width_cm-1": 25, "percent_of_modes": [0, 1, 6, 11, 12, 8, 4, 1, 5, 4, 7, 6, 4, 13, 10, 6, 2]}, "mean_frequency_cm-1": 226, "mean_frequency_by_element_cm-1": {"Cu": 117, "Ga": 180, "S": 269}, "debye_temperature_of_the_mean_frequency_K": 434, "widest_gap_cm-1": 11, "branch_groups": [{"branches": 18, "range_cm-1": [0, 193], "kinetic_energy_percent": {"Ga": 56, "S": 31, "Cu": 13}}, {"branches": 24, "range_cm-1": [204, 405], "kinetic_energy_percent": {"S": 77, "Ga": 20}}], "zero_point_energy_meV_per_atom": 42.1, "vibrational_free_energy_meV_per_atom": {"50 K": 42, "100 K": 39, "200 K": 24, "298 K": -1, "600 K": -117, "1000 K": -330}, "vibrational_entropy_J_per_K_mol_atoms": {"50 K": 2.7, "100 K": 8.7, "200 K": 19.8, "298 K": 28.2, "600 K": 44.6, "1000 K": 57.1}, "isochoric_heat_capacity_J_per_K_mol_atoms": {"50 K": 5.5, "100 K": 12.2, "200 K": 19.6, "298 K": 22.2, "600 K": 24.2, "1000 K": 24.7}, "isochoric_specific_heat_at_298_K_J_per_g_K": 0.465, "mean_on_site_force_constant_N_per_m": {"Cu": 66, "Ga": 179, "S": 156}, "rms_displacement_along_one_axis_at_298_K_Å": {"Cu": 0.124, "Ga": 0.093, "S": 0.094}, "rms_displacement_along_one_axis_at_0_K_Å": {"Cu": 0.053, "Ga": 0.043, "S": 0.051}, "rms_displacement_by_axis_at_298_K_Å": {"Cu": {"c": 0.114, "perpendicular to c": 0.128}, "Ga": {"c": 0.095, "perpendicular to c": 0.091}, "S": {"c": 0.092, "perpendicular to c": 0.095}}}, "structure": {"cell": {"a": 5.2, "c": 10.667}, "sites": [["Cu", "1a", 0, 0, 0], ["Ga", "1b", 0.5, 0.5, 0.5], ["Ga", "4m", 0, 0.5, 0.2459], ["S", "4n", 0.24, 0.24, 0.3822], ["S", "4n", 0.2547, 0.2547, 0.876]], "relaxed_in": "r²SCAN", "starting_structure": "a calculated one, made by putting other elements into a structure from the Materials Project or the Crystallography Open Database and relaxing it with the learned potential PET-OMat"}, "ground_state": {"method": "r²SCAN", "program": "dft", "energy_above_hull_meV_per_atom": 6, "magnetic_order": "none"}, "notes_on_the_results": {"notes": ["The zone's boundary is listed only where a wave doubles the cell. The softest mode there has 62% of its kinetic energy on Ga and 34% on S, and moves the atoms mostly perpendicular to c.", "The remaining notes are on the crystal's structure and ground state.", "The crystal lies 6 meV per atom above another structure of this formula, one built by analogy with a form of CuIn₅Te₈, in space group C2."]}, "run_times": {"this_property": ["r²SCAN single point (14 atoms, 128 k-points): 23 s on 4 vCPUs (AMD EPYC).", "r²SCAN single point, 57 runs: from 7 s (14 atoms, 128 k-points) to 47 s (28 atoms, 64 k-points) on 16 vCPUs, summing to 22 min.", "r²SCAN DFPT permittivity and Born charges with their ground state (14 atoms, 75 k-points, further k-points of its own for the field's response): 59 s on 4 vCPUs (AMD EPYC 9R45).", "phonopy, phonon spectrum and thermal properties from given force constants (14 atoms): 3 s on 4 vCPUs (AMD EPYC).", "phonopy, phonon density of states from given force constants (14 atoms): 2 s on 4 vCPUs (AMD EPYC).", "phonopy, phonon dispersion from given force constants (14 atoms): 2 s on 4 vCPUs (AMD EPYC).", "Together these used 6.0 vCPU-hours."]}}